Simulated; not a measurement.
{"what": "The passage of one Ca atom through monolayer 1H-MoSe₂ with one Mo vacancy.", "series": ["Metals through monolayer 1H-MoSe₂ with one Mo vacancy (the metal changes)", "Ca through openings in monolayer 1H-MoSe₂ (the opening changes)", "Ca through sheets with one metal vacancy (the sheet changes)"], "method": "Plane-wave PAW DFT in our DFT code, with a smooth cutoff about 450 eV, Gaussian smearing of 0.01 eV, a dipole correction and a search for lower electronic states at each minimum and top. Structures, and every value that names no other method, are from r²SCAN+rVV10 on Γ alone, at its own lattice constant. The values of HSE06+rVV10, rev-vdW-DF2, RPBE are single points at those structures, and not their own minima or saddles. HSE06's rVV10 has our DFT code's own fitted damping. RPBE has no dispersion. Each value under energies includes the change that r²SCAN+rVV10 gave on a Γ-centred 3×3 k-mesh. The periodic cell is neutral, with one guest, and the sheet free-standing, with no substrate, metal film or field. Energies are static, with no zero-point or thermal terms, and with collinear spin and no spin–orbit coupling.", "search": "The learned potential PET-MAD-S 1.6 proposed the structures: it dropped the atom on up to ten spots of each face (or of one, where they're alike) and put it at 16 random places in the sheet, all within 2.5 Å of the defect's middle, and relaxed 3 ways through, of which 1 had its minima relaxed in DFT. The minima and tops given here were then relaxed in r²SCAN+rVV10, with every atom free and the cell fixed, the tops by a climbing elastic band. The atom was also dropped into the widest channel in r²SCAN+rVV10 itself. The path is the lowest over all those hops, which may be joined through copies by symmetry. Hops that looked far lower than the highest weren't climbed. No path was tried on which the atom stays behind in place of one of the sheet's, so a lower route may exist.", "lab_check": "The barriers are unchecked, as we found no measured one for a metal's passage through a known opening. Against related measurements, mostly on supported sheets or bulk crystals, r²SCAN+rVV10 missed two of our marks. Taking a top under the free atom's energy plus 0.3 eV as passable, it gave 4 of 5 reported outcomes (3 of them inferred with DFT's help), but not the only one that was blocked, Au at bilayer silica. For K on graphene it gave a binding 46% (0.46 eV) stronger, and a height just over 7% lower, than those on graphite, against marks of 25% and 7%. It met our marks on 6 bond lengths in graphene's holes (1.2% off on average; 4 are EXAFS fits of N-doped carbon powders) and on adatoms' sites and magnetism (5 of 6 right, but not Co's site).", "known_errors": "The search can miss a lower path or minimum. A second one, with other random starts and twice the effort, moved 5 of 58 random cases' barriers by over 0.1 eV: one down by 0.4 eV (53%), and four up by 8 to 14%. Another learned potential led DFT to a barrier over 0.1 eV lower in 2 of 27 (by 4 to 5%), and to such a deeper minimum in 1 of 28 (by 7% of its binding). Cells about twice as large moved 10 barriers by 0.05 eV on average (1.5% of their mean, but 45% of the smallest), and their binding energies by up to 7%, though the cases that depend most on the k-mesh weren't among them. In 4 cases VASP, on the same structures, differed by up to 0.02 eV in the barrier (at most 8%) and up to 0.13 eV in the binding energy (29% of that one).", "definitions": "A minimum counts if the guest has pulled none of the sheet's atoms from its place and lies within 3.3 Å of the defect's axis, or else only where no other was found. A landing is the lowest such one that an atom dropped from that side relaxed into, which can lie within the sheet, or at which the proposed paths stopped at over 2.2 Å from the middle on that side, if the way from there has the same top. A barrier is the path's top over that landing, so it leaves out the energy to get away again afterwards. The binding energy is the free atom's and the empty sheet's, less that of the deepest minimum that counts, which needn't lie on the path. A height is over the sheet's middle plane, as that lies about the atom. The solid metal is fcc Ca.", "empty_sheet": {"cell": "Mo26Se54", "unstrained_lattice_constant_A": 3.304, "faces_are_alike": true, "widest_straight_channel_radius_to_the_nuclei_A": 1.9, "cell_moment_muB": {"r²SCAN+rVV10": 4.0, "HSE06+rVV10": 4.0, "rev-vdW-DF2": 4.0, "RPBE": 4.0}, "highest_filled_and_lowest_empty_level_from_the_upper_vacuum_eV": {"r²SCAN+rVV10": [-5.33, -4.96], "HSE06+rVV10": [-5.62, -4.79]}, "about": "This is the lowest form that was found from starts near the plain cut. One whose atoms have hopped to other sites could be lower.", "largest_move_as_the_opening_relaxed_A": 0.11}, "free_atom_moment_muB": {"r²SCAN+rVV10": 0.0, "HSE06+rVV10": 0.0, "rev-vdW-DF2": 0.0, "RPBE": 0.0}, "outcome": "A trap lies on the path, out of which the atom has to climb about 2.2 eV in r²SCAN+rVV10, more than the barrier from above. In r²SCAN+rVV10 the opening holds the atom 4.9 eV more tightly than the perfect sheet does, so getting away costs more than passing.", "energies": {"barrier_from_above_eV": {"r²SCAN+rVV10": 0.37, "HSE06+rVV10": 0.14, "rev-vdW-DF2": 0.36, "RPBE": 0.37}, "binding_energy_eV": {"r²SCAN+rVV10": 6.36, "HSE06+rVV10": 6.41, "rev-vdW-DF2": 5.67, "RPBE": 4.92}, "top_over_the_free_atom_eV": {"r²SCAN+rVV10": -4.14, "HSE06+rVV10": -4.2, "rev-vdW-DF2": -3.51, "RPBE": -2.95}, "top_over_the_deepest_minimum_eV": {"r²SCAN+rVV10": 2.21, "HSE06+rVV10": 2.22, "rev-vdW-DF2": 2.16, "RPBE": 1.97}, "deepest_minimum_over_the_solid_metal_eV": {"r²SCAN+rVV10": -4.12}, "top_over_the_solid_metal_eV": {"r²SCAN+rVV10": -1.91}, "deepest_minimum_over_an_adatom_on_the_perfect_sheet_eV": {"r²SCAN+rVV10": -4.93, "HSE06+rVV10": -5.19, "rev-vdW-DF2": -4.65, "RPBE": -4.48}, "top_over_an_adatom_on_the_perfect_sheet_eV": {"r²SCAN+rVV10": -2.72, "HSE06+rVV10": -2.98, "rev-vdW-DF2": -2.49, "RPBE": -2.51}}, "agreement": {"barrier_from_above": "The 4 functionals span 0.23 eV (62% of r²SCAN+rVV10's value), and agree on the sign.", "binding_energy": "The 4 functionals span 1.49 eV (23% of r²SCAN+rVV10's value), and agree on the sign.", "top_over_the_free_atom": "The 4 functionals span 1.25 eV (30% of r²SCAN+rVV10's value), and agree on the sign."}, "landing_from_above": {"height_A": 3.2, "nearest_neighbours_A": {"Se": [2.67, 2.67, 2.67]}, "guest_hirshfeld_moment_muB": 0.01, "guest_bader_charge_e": 1.46, "largest_move_of_a_sheet_atom_A": 0.47, "cell_moment_muB": {"r²SCAN+rVV10": 2.0, "HSE06+rVV10": 2.0, "rev-vdW-DF2": 2.0, "RPBE": 2.0}, "highest_filled_and_lowest_empty_level_from_the_upper_vacuum_eV": {"r²SCAN+rVV10": [-4.49, -4.12], "HSE06+rVV10": [-4.77, -3.98]}}, "deepest_minimum": {"height_A": 0.0, "nearest_neighbours_A": {"Se": [2.76, 2.76, 2.76, 2.76, 2.76, 2.76], "Mo": [3.44, 3.44, 3.44, 3.44, 3.44, 3.44]}, "guest_hirshfeld_moment_muB": 0.07, "guest_bader_charge_e": 1.34, "largest_move_of_a_sheet_atom_A": 0.37, "cell_moment_muB": {"r²SCAN+rVV10": 2.0, "HSE06+rVV10": 2.0, "rev-vdW-DF2": 2.0, "RPBE": 2.0}, "highest_filled_and_lowest_empty_level_from_the_upper_vacuum_eV": {"r²SCAN+rVV10": [-5.46, -5.21], "HSE06+rVV10": [-5.7, -5.18]}}, "top_of_the_path": {"height_A": 2.19, "nearest_neighbours_A": {"Se": [2.6, 2.62, 2.62]}, "guest_hirshfeld_moment_muB": 0.01, "guest_bader_charge_e": 1.46, "largest_move_of_a_sheet_atom_A": 1.06, "cell_moment_muB": {"r²SCAN+rVV10": 2.0, "HSE06+rVV10": 2.0, "rev-vdW-DF2": 2.0, "RPBE": 2.0}, "highest_filled_and_lowest_empty_level_from_the_upper_vacuum_eV": {"r²SCAN+rVV10": [-4.9, -4.52], "HSE06+rVV10": [-5.21, -4.4]}, "energy_of_bending_the_sheet_alone_eV": 1.72}, "path": {"about": "From above to below, in r²SCAN+rVV10, without the finer mesh. Energies count from the landing from above, and the images' include the smearing's entropy.", "steps": [{"minimum_eV": 0.0, "height_A": 3.2, "nearest_neighbours_A": {"Se": [2.67, 2.67, 2.67]}}, {"hop": "climbed", "top_eV": 0.39, "images_height_A": [3.2, 2.91, 2.19, 1.32, 0.63, 0.3, 0.0], "images_eV": [0.0, 0.11, 0.39, -0.23, -1.33, -1.7, -1.83], "images_cell_moment_muB": [2.0, 2.0, 2.0, 2.0, 2.0, 2.0, 2.0]}, {"minimum_eV": -1.83, "height_A": 0.0, "nearest_neighbours_A": {"Se": [2.76, 2.76, 2.76, 2.76, 2.76, 2.76], "Mo": [3.44, 3.44, 3.44, 3.44, 3.44, 3.44]}}, {"hop": "a copy of another by symmetry", "top_eV": 0.39, "images_height_A": [-0.0, -0.3, -0.63, -1.32, -2.19, -2.91, -3.2], "images_eV": [-1.83, -1.7, -1.33, -0.23, 0.39, 0.11, 0.0], "images_cell_moment_muB": [2.0, 2.0, 2.0, 2.0, 2.0, 2.0, 2.0]}, {"minimum_eV": 0.0, "height_A": -3.2, "nearest_neighbours_A": {"Se": [2.67, 2.67, 2.67]}}], "crosses_this_far_from_the_axis_A": 0.0}, "structures": {"about": "Cartesian positions in Å, from r²SCAN+rVV10, of the guest and of 24 of the sheet's atoms about its way.", "cell": [[14.866, 8.583, 0.0], [-14.866, 8.583, 0.0], [0.0, 0.0, 17.0]], "empty": ["Mo 3.31 0.01 0.00", "Se -3.25 1.88 1.64", "Se -3.25 1.88 -1.64", "Se 1.57 -0.91 1.59", "Se 1.57 -0.91 -1.59", "Mo -1.61 2.92 0.00", "Se 0.03 1.91 1.59", "Se 0.03 1.91 -1.59", "Mo 1.69 2.92 0.00", "Se 3.31 1.91 1.66", "Se 3.31 1.91 -1.66", "Mo -1.68 -2.93 0.00", "Se 0.00 -3.82 1.66", "Se 0.00 -3.82 -1.66", "Mo 1.65 -2.88 0.00", "Se 3.30 -3.80 1.66", "Se 3.30 -3.80 -1.66", "Se -3.33 -3.84 1.67", "Se -3.33 -3.84 -1.67", "Se -4.98 -0.98 1.67", "Se -4.98 -0.98 -1.67", "Mo -3.33 -0.07 0.00", "Se -1.64 -0.98 1.59", "Se -1.64 -0.98 -1.59"], "landing_from_above": ["Ca 0.00 -0.04 3.33", "Mo 3.41 -0.01 0.07", "Se -3.33 1.92 1.69", "Se -3.27 1.88 -1.61", "Se 1.94 -1.09 1.83", "Se 1.66 -0.92 -1.45", "Mo -1.67 2.90 0.06", "Se 0.00 2.16 1.83", "Se 0.00 1.81 -1.47", "Mo 1.67 2.90 0.06", "Se 3.33 1.92 1.69", "Se 3.27 1.88 -1.61", "Mo -1.75 -2.87 0.03", "Se 0.00 -3.77 1.64", "Se 0.00 -3.72 -1.62", "Mo 1.75 -2.87 0.03", "Se 3.38 -3.88 1.65", "Se 3.33 -3.82 -1.67", "Se -3.38 -3.88 1.65", "Se -3.33 -3.82 -1.67", "Se -5.08 -0.99 1.67", "Se -4.98 -0.96 -1.66", "Mo -3.41 -0.01 0.07", "Se -1.94 -1.09 1.83", "Se -1.66 -0.92 -1.45"], "deepest_minimum": ["Ca 0.00 0.00 0.00", "Mo 3.44 -0.08 0.00", "Se -3.27 1.89 1.63", "Se -3.27 1.89 -1.63", "Se 1.88 -1.08 1.70", "Se 1.88 -1.08 -1.70", "Mo -1.65 3.02 0.00", "Se 0.00 2.17 1.70", "Se 0.00 2.17 -1.70", "Mo 1.65 3.02 0.00", "Se 3.27 1.89 1.63", "Se 3.27 1.89 -1.63", "Mo -1.79 -2.94 0.00", "Se 0.00 -3.77 1.63", "Se 0.00 -3.77 -1.63", "Mo 1.79 -2.94 0.00", "Se 3.39 -3.89 1.67", "Se 3.39 -3.89 -1.67", "Se -3.39 -3.89 1.67", "Se -3.39 -3.89 -1.67", "Se -5.06 -1.00 1.67", "Se -5.06 -0.99 -1.67", "Mo -3.44 -0.08 0.00", "Se -1.88 -1.08 1.70", "Se -1.88 -1.08 -1.70"], "top_of_the_path": ["Ca -0.14 -0.08 2.49", "Mo 3.44 -0.03 0.05", "Se -3.30 1.95 1.75", "Se -3.21 1.80 -1.51", "Se 2.16 -1.19 1.92", "Se 1.67 -0.94 -1.43", "Mo -1.63 2.98 0.10", "Se 0.05 2.47 1.92", "Se 0.02 1.92 -1.43", "Mo 1.70 3.00 0.05", "Se 3.34 1.93 1.66", "Se 3.25 1.88 -1.62", "Mo -1.80 -2.96 0.24", "Se 0.04 -3.83 1.75", "Se -0.04 -3.68 -1.51", "Mo 1.76 -2.90 0.10", "Se 3.44 -3.93 1.65", "Se 3.30 -3.80 -1.68", "Se -3.50 -4.02 1.72", "Se -3.30 -3.79 -1.59", "Se -5.24 -1.02 1.73", "Se -4.93 -0.96 -1.59", "Mo -3.46 -0.08 0.24", "Se -2.38 -1.37 2.23", "Se -1.48 -0.86 -0.92"]}, "run_times": ["relaxation with r²SCAN+rVV10 in our DFT code (3 atoms): 7 s on 8 vCPUs (AMD EPYC).", "starting structures, relaxed by the learned potential PET-MAD-S 1.6 (80 atoms): 45 s on 4 vCPUs (AMD EPYC).", "r²SCAN+rVV10 relaxations in our DFT code, with searches for lower electronic states, 27 runs (80 to 81 atoms): 198 to 1,546 s each on 16 vCPUs (AMD EPYC, Intel Xeon).", "a search for resting places and paths, by the learned potential PET-MAD-S 1.6 (81 atoms): 251 s on 8 vCPUs (Intel Xeon).", "r²SCAN+rVV10 climbing elastic band in our DFT code, with a search for lower electronic states at its top (81 atoms): 1,843 s on 16 vCPUs (AMD EPYC).", "single points in our DFT code, with searches for lower electronic states, by r²SCAN+rVV10, rev-vdW-DF2, RPBE, 5 runs (1 to 81 atoms): 50 to 2,610 s each on 16 vCPUs (AMD EPYC, Intel Xeon).", "HSE06+rVV10 single point in our DFT code, started from r²SCAN+rVV10's, with searches for lower electronic states, 4 runs (1 to 81 atoms): 21 to 156 s each on one H100.", "single points in our DFT code, with searches for lower electronic states, by r²SCAN+rVV10 (80 atoms): 438 s on 16 vCPUs (AMD EPYC).", "HSE06+rVV10 single point in our DFT code, started from r²SCAN+rVV10's, with searches for lower electronic states (80 atoms): 81 s on one H200.", "r²SCAN+rVV10 relaxation of the solid metal in our DFT code (1 atoms): 23 s on 8 vCPUs (AMD EPYC)."]}